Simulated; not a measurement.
{"formula": "Ca8PdAu2", "space_group": "C2/m", "property": "relaxed structure and formation energy", "method": {"name": "r²SCAN", "program": "dft", "known_error": "On alloys and other crystals with few anions or none in our tests, it missed measured formation enthalpies by 0.05 eV per atom and volumes by 1.5% on average. Its competing phases and elements may have used any of our builds. Put on one zero, their energies agreed within 0.13 meV per atom in nine of ten, but about one magnetic run in fifty ended in another state."}, "notes": ["A learned potential took the relaxation's first steps, and DFT finished it. No distortion of lower symmetry was looked for, except any that an order of spins or orbitals brings, so the crystal may be unstable against one.", "The values with spin–orbit coupling rest on a further run, with no atom moved. All the others leave it out.", "The hull is built from a list of measured and predicted phases of these elements, in the same method. Most of those were relaxed by a learned potential and then loosely by DFT, which in a few left the potential's cell as it was.", "In our tests the cohesive energies of 22 transition metals missed by 0.4 eV per atom on average, and a compound carries its elements' errors in proportion.", "The states at the Fermi level are averaged over about 0.1 eV.", "A label such as Ca1 counts that element's sites, in the structure's order.", "The formation energy is relative to fcc Ca, fcc Pd (ferromagnetic in r²SCAN, unlike the real metal; the moments lower that metal by about 10 meV per Pd atom) and fcc Au.", "Our list of phases has no other structure of this formula, so none was compared."], "values": {"formation_energy_eV_per_atom": -0.466, "energy_above_hull_meV_per_atom": 53, "cohesive_energy_eV_per_atom": 2.98, "band_gap_eV": 0.0, "states_at_fermi_level_per_eV_per_atom": 0.63, "unenhanced_sommerfeld_coefficient_mJ_per_K2_per_mol_of_atoms": 1.47, "density_g_per_cm3": 3.6, "volume_Å3_per_atom": 34.4, "magnetic_order": "none", "formation_energy_with_spin_orbit_eV_per_atom": -0.473, "band_gap_with_spin_orbit_eV": 0.0, "states_at_fermi_level_with_spin_orbit_per_eV_per_atom": 0.64, "dimensions_of_bonding": 3, "is_polar": false, "nearest_neighbours_Å": {"Ca–Pd": 2.8, "Ca–Au": 2.96}, "neighbours": {"Ca1": "1 Pd at 2.80 Å and 1 Au at 2.99 Å (Pd–Ca–Au 166°)", "Ca2": "2 Au at 3.00 and 3.16 Å (106° apart) and 9 Ca at 3.72 to 4.14 Å", "Ca3": "1 Pd at 2.83 Å, 2 Au at 2.96 and 3.14 Å and 9 Ca at 3.71 to 4.10 Å", "Pd": "6 Ca (2 at 2.80 and 4 at 2.83 Å) [octahedron, angles 82 to 98°]", "Au": "7 Ca at 2.96 to 3.16 Å"}, "lowest_mixture_of_other_formulas": [{"formula": "Ca5Au2", "space_group": "C2/c", "share_of_atoms": 0.636, "formation_energy_eV_per_atom": -0.573, "structure_is_from": "the Materials Project"}, {"formula": "Ca3Pd", "space_group": "Pnma", "share_of_atoms": 0.364, "formation_energy_eV_per_atom": -0.424, "structure_is_from": "the Materials Project"}], "energy_above_that_mixture_meV_per_atom": 53}, "structure": {"cell": {"a": 12.718, "b": 9.083, "c": 6.877, "beta": 107.69}, "sites": [["Ca", "4i", 0.1328, 0, 0.741], ["Ca", "4i", 0.4229, 0, 0.2229], ["Ca", "8j", 0.1492, 0.2045, 0.2495], ["Pd", "2a", 0, 0, 0], ["Au", "4i", 0.3192, 0, 0.5607]], "relaxed_in": "r²SCAN", "before_relaxation": {"source": "a guess, made by putting other elements into a known structure and scaling its cell", "space_group": "C2/m", "cell": {"a": 12.668, "b": 9.099, "c": 6.963, "beta": 107.86}, "sites": [["Ca", "4i", 0.1335, 0, 0.7449], ["Ca", "4i", 0.421, 0, 0.227], ["Ca", "8j", 0.1469, 0.2056, 0.2494], ["Pd", "2a", 0, 0, 0], ["Au", "4i", 0.3159, 0, 0.5539]]}}, "notes_on_the_results": {"notes": ["No lower state came from starting with parallel or opposed spins."]}, "run_times": {"relaxation_and_ground_state": ["The learned potential PET-MAD, first guess at the structure, which DFT may not use (11 atoms): 12 s on 4 vCPUs (Intel Xeon).", "r²SCAN single point, 2 runs (11 atoms): 14 s (105 k-points, light settings) and 50 s (30 k-points, spin-polarised) on 4 vCPUs (AMD EPYC).", "r²SCAN single point, 9 runs (11 atoms): from 12 s (252 k-points) to 58 s (105 k-points, spin-polarised, light settings) on 16 vCPUs (AMD EPYC), summing to 3.9 min.", "r²SCAN relaxation (11 atoms, 96 k-points, 4 steps): 16 s on 16 vCPUs (AMD EPYC).", "r²SCAN single point with band energies (11 atoms, 126 k-points, bands at 172 k-points): 25 s on 16 vCPUs (AMD EPYC).", "r²SCAN single point with density of states (11 atoms, 60 k-points, 480-point k-mesh for the density of states): 18 s on 16 vCPUs (AMD EPYC).", "r²SCAN+SOC single point with density of states (11 atoms, 60 k-points, 480-point k-mesh for the density of states): 59 s on 16 vCPUs (AMD EPYC).", "Together these used 98 vCPU-minutes."]}}